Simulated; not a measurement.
{"title": "On bare hexagonal La₂O₃(0001), BF₃ converts the oxide: one La atom leaves with F ligands, and the rest of the reagent stays", "sort": "conversion", "process": "A model of a step in thermal atomic layer etching. Materials and reagents are varied systematically, so this pair needn't be a known or workable etch.", "surface": "bare hexagonal La₂O₃(0001). The reacting atom is one of the top La atoms, chosen for its low coordination. It starts with 6 O as neighbours.", "notation": "Each energy is that of its equation's right side less the left, so it's negative where energy is released. What isn't in square brackets is a gas.", "series": [{"series": "On oxides, BF₃ converts the oxide: a metal atom leaves with F ligands, and the rest of the reagent stays", "what_changes": "the surface", "here": "bare hexagonal La₂O₃(0001)"}, {"series": "On bare hexagonal La₂O₃(0001), a reagent converts the oxide: one La atom leaves with F ligands, and the rest of the reagent stays", "what_changes": "the reagent", "here": "BF₃"}], "method": {"slab": "The slab was cut from the bulk crystal, with 2 layers of five planes, of which the lowest is held. Its back is bare and relaxed. For this record DFT relaxed all but the 45 held atoms of the slab's 90 (La₃₆O₅₄), in a periodic cell of 11.79 by 11.79 Å at 120° (1.20 nm²) that is 30 Å high.", "dft": "Plane-wave PAW DFT in our DFT code, with a cutoff of 570 eV (around which the plane waves fade out), a 2×2 mesh of k-points shifted from Γ by 0.5 and 0.5 of a step, Gaussian smearing of 0.02 eV and a dipole correction. Each gas is one molecule in a box, at the same cutoff. Structures were converged on r²SCAN+rVV10's own forces, to 0.03 eV/Å unless a doubt says otherwise, by our optimiser, in which a learned potential only chooses the next point. Each energy is then a single point with a search for lower electronic states, magnetic ones included. The values in HSE06-D3(BJ), rev-vdW-DF2, RPBE and ωB97M-V are such single points on r²SCAN+rVV10's structures, and not those methods' own minima or saddles. RPBE has no dispersion term, so can put a state that dispersion binds, as it does a large adsorbed molecule, far too high.", "search": "Each changed surface was searched with the potential PET-MAD-S 1.6, learned from r²SCAN without spin, with D3(BJ) added, in 432 relaxations from random starts, short hot dynamics, ligands placed anew and hops of anions. Only forms in which every ligand is whole and bonded to some metal atom or the new centre, and no other metal atom has moved by over 1.6 Å, were counted. Those counts include a deeper search, from new starts and with more moves of anions, for the surface with 1 B in place of its La atom. Molecules' shapes and spins were searched with the learned potential OrbMol-v2. DFT relaxed the lowest one or few of each, and its own lowest is given. A lower form may exist."}, "known_errors": ["This sort of step hasn't been checked against measurements on surfaces.", "A search with twice the effort and another seed led DFT to a form of one of the changed surfaces over 0.1 eV lower in 11 of 46 repeated cases (by up to 1.33 eV). Those repeats were made without any deeper search. On halides, slabs with 1.5 to 2.1 times the atoms changed 12 cases' energies by 0.076 eV on average (2.1% of their mean size), and by at most 0.22. VASP, on the same structures and where it found the same total moments, changed 26 cases' energies by 0.035 eV on average (1.3% of their mean size), and by at most 0.18. A finer k-mesh changed 24 cases' energies by 0.007 eV on average (0.2% of their mean size), and by at most 0.08.", "With two or more ligands on the atom, one search alone can miss a far lower form. ", "Molecules and crystals passed our check of the changes between like cases, against measured or tabulated enthalpies, which include the vibrations that these energies lack. r²SCAN+rVV10's mean errors, with their shares of the enthalpies' mean size, were 0.17 eV (5%) for 19 sublimations of halides, 0.10 eV (9%) for 13 gaseous dimers and adducts, 0.31 eV (33%) for 9 gas reactions that each exchange two to four F for Cl (half of it from InF₃ alone) and 0.33 eV (35%) for 4 reactions that form gaseous acetylacetonates. In the first two groups its values mostly lie above the enthalpies. On r²SCAN+rVV10's structures the four shares were 4, 8, 50 and 52% in HSE06-D3(BJ); 11, 10, 39 and 46% in rev-vdW-DF2; 43, 42, 41 and 53% in RPBE; 4, 5, 35 and 24% in ωB97M-V.", "Energies are electronic ones, extrapolated to no smearing, with no zero-point, thermal or entropy terms and no spin–orbit coupling. They hold for this slab and coverage, and the slab's size wasn't varied for this case.", "These are differences between minima. No barrier was calculated, nor any decomposition of the ligands, and each gas is the one written molecule, though some would condense or form larger ones.", "A conversion counts from the free reagent and the bare surface, so it includes the binding of all that stays. The merely adsorbed reagent may lie far lower, so a negative value doesn't show that the oxide is etched."], "values": [{"quantity": "energy of the conversion", "definition": "[the starting surface] + BF₃ → [the surface with 1 B in place of its La atom] + LaF₃", "eV": {"r²SCAN+rVV10": 1.64, "HSE06-D3(BJ)": 1.8, "rev-vdW-DF2": 1.4, "RPBE": 0.59, "ωB97M-V": 1.9}, "agreement": "The 4 methods with dispersion agree on the sign, and span 0.50 eV, or 30% of r²SCAN+rVV10's value. RPBE, without dispersion, has the same sign as r²SCAN+rVV10."}], "states": {"about": "All of these are r²SCAN+rVV10's, unless a key names another method. An atom's number is its place in the cell, and a bonded neighbour is any atom within about 1.3 times the sum of the covalent radii. A slab's gap and edges are those of the whole thin slab at its k-points, surface states and underside included, so they aren't the material's own. Those points omit Γ, so they can overstate even the slab's gap, and serve only to compare states. Where a molecule has no bound empty level, its LUMO is a state of its box. The dipole is the whole cell's, and is positive where its positive end is on top. Numbers differ from state to state. Positions are those of the reacting atom, its ligands and their bonded neighbours, or of the atoms around a vacancy, with the vacuum along +z.", "each": [{"state": "the starting surface", "formula": "La₃₆O₅₄", "bonded_neighbours_Å": {"La78": "O87 2.35, O90 2.35, O86 2.35, O69 2.72, O70 2.72, O72 2.72"}, "bonds_that_tie_it_to_the_surface_Å": {"La78": [2.35, 2.35, 2.35, 2.72, 2.72, 2.72]}, "bader_charges_e": {"La78": 2.09}, "gap_eV": {"r²SCAN+rVV10": 4.45, "HSE06-D3(BJ)": 5.39}, "band_edges_from_the_vacuum_eV": {"r²SCAN+rVV10": {"highest_filled": -5.74, "lowest_empty": -1.29}, "HSE06-D3(BJ)": {"highest_filled": -6.37, "lowest_empty": -0.98}}, "dipole_e_Å": 0.01, "positions_Å": "O69 0.00 6.80 14.16; O70 1.96 10.20 14.16; O72 3.92 6.80 14.16; La78 1.96 7.94 15.67; O86 1.96 5.67 16.27; O87 0.00 9.07 16.27; O90 3.92 9.07 16.27"}, {"state": "BF₃", "formula": "BF₃", "bonded_neighbours_Å": {"B1": "F3 1.31, F2 1.31, F4 1.31"}, "bader_charges_e": {"B1": 2.51, "F4": -0.84}}, {"state": "the surface with 1 B in place of its La atom", "formula": "La₃₅BO₅₄", "other_starts_relaxed_by_dft_lie_higher_by_eV": [0.07], "bonded_neighbours_Å": {"B90": "O89 1.37, O85 1.37, O72 1.44"}, "bonds_that_tie_it_to_the_surface_Å": {"B90": [1.37, 1.37, 1.44]}, "bader_charges_e": {"B90": 2.37}, "gap_eV": {"r²SCAN+rVV10": 3.94, "HSE06-D3(BJ)": 4.72}, "band_edges_from_the_vacuum_eV": {"r²SCAN+rVV10": {"highest_filled": -5.2, "lowest_empty": -1.26}, "HSE06-D3(BJ)": {"highest_filled": -5.8, "lowest_empty": -1.08}}, "dipole_e_Å": 0.14, "positions_Å": "O72 4.10 6.71 14.12; O85 2.45 6.20 15.72; O89 3.71 8.38 15.73; B90 3.32 7.15 15.26"}, {"state": "LaF₃", "formula": "LaF₃", "bonded_neighbours_Å": {"La1": "F2 2.10, F3 2.10, F4 2.10"}, "bader_charges_e": {"La1": 2.24, "F2": -0.75, "F3": -0.75, "F4": -0.75}, "homo_lumo_gap_eV": {"r²SCAN+rVV10": 6.68, "HSE06-D3(BJ)": 7.44}, "positions_Å": "La1 7.54 7.91 7.93; F2 6.81 6.42 6.63; F3 8.09 9.68 6.93; F4 8.99 7.22 9.28"}]}, "run_times": ["r²SCAN+rVV10 relaxation in our DFT code, with the learned potential PET-MAD choosing the steps, 3 runs (90 atoms): 78 to 136 s each on 16 vCPUs (AMD EPYC).", "r²SCAN+rVV10 single point in our DFT code, with a search for lower electronic states, 3 runs (90 atoms): 175 to 196 s each on 16 vCPUs (AMD EPYC).", "search for low forms with the learned potential PET-MAD and D3(BJ), 4 runs (90 to 92 atoms): 1,092 to 3,362 s each on 16 vCPUs (AMD EPYC, Intel Xeon).", "search for low forms with the learned potential PET-MAD and D3(BJ) (90 atoms): 1,950 s on 32 vCPUs (AMD EPYC).", "rev-vdW-DF2 single point in our DFT code, with a search for lower electronic states, 2 runs (90 atoms): 117 to 163 s each on 16 vCPUs (AMD EPYC).", "RPBE single point in our DFT code, with a search for lower electronic states, 2 runs (90 atoms): 113 to 148 s each on 16 vCPUs (AMD EPYC).", "HSE06-D3(BJ) single point in our DFT code, with a search for lower electronic states, 2 runs (90 atoms): 29 to 36 s each on one H200.", "ωB97M-V single point in our DFT code, with a search for lower electronic states, 2 runs (90 atoms): 76 to 90 s each on one H200.", "search for a molecule's low forms with the learned potential OrbMol-v2, 2 runs (4 atoms): 14 to 17 s each on 8 vCPUs (AMD EPYC).", "r²SCAN+rVV10 relaxation of a molecule in our DFT code, with the learned potential OrbMol-v2 choosing the steps, 2 runs (4 atoms): 15 to 30 s each on 16 vCPUs (AMD EPYC).", "r²SCAN+rVV10 single point of a molecule in our DFT code, with a search for lower electronic states, 2 runs (4 atoms): 28 to 30 s each on 8 vCPUs (AMD EPYC).", "rev-vdW-DF2 single point of a molecule in our DFT code, with a search for lower electronic states, 2 runs (4 atoms): 20 to 22 s each on 8 vCPUs (AMD EPYC).", "RPBE single point of a molecule in our DFT code, with a search for lower electronic states, 2 runs (4 atoms): 10 to 13 s each on 8 vCPUs (AMD EPYC).", "HSE06-D3(BJ) single point of a molecule in our DFT code, with a search for lower electronic states, 2 runs (4 atoms): 23 to 27 s each on 8 vCPUs (AMD EPYC).", "ωB97M-V single point of a molecule in our DFT code, with a search for lower electronic states, 2 runs (4 atoms): 79 to 84 s each on 8 vCPUs (AMD EPYC)."]}